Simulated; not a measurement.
{"formula": "MnCO3", "space_group": "R-3c", "property": "the elastic constants, and the bulk, shear and Young's moduli", "method": {"name": "small strains, starting from the crystal as relaxed in vdW-DF2", "program": "VASP 6.6.1", "run_in": "vdW-DF2", "as_run": ["VASP strained the relaxed crystal, in vdW-DF2."], "by_quantity": ["bulk modulus: vdW-DF2, Hill's mean"], "in_general": "The cell is strained slightly along each independent direction, its atoms are relaxed, and the elastic constants are read from the stresses, in the ground state's own method and magnetic order. The moduli are Hill's means for a dense polycrystal at 0 K. They say how a perfect crystal gives at first, and nothing of when it yields or breaks. Our DFT code, VASP or ABINIT gives the forces and stresses, and our own scripts fit the constants to them. Outside our DFT code they also relax the atoms, and they correct VASP's stress for its cutoff."}, "notes": ["VASP strained the relaxed crystal, in vdW-DF2."], "values": {"bulk_modulus_in_GPa": 94, "shear_modulus_in_GPa": 41, "Young's_modulus_in_GPa": 107}, "structure": {"cell": {"a": 4.866, "c": 15.954}, "sites": [["Mn", "6b", 0, 0, 0], ["C", "6a", 0, 0, 0.25], ["O", "18e", 0.268, 0, 0.25]], "relaxed_in": "vdW-DF2", "starting_structure": "a measured one from the Crystallography Open Database"}, "notes_on_the_results": {"notes": ["Elastic constants in GPa (atoms relaxed under strains of about 1%, x along a and y in the plane of a and b): C₁₁ = 183, C₁₂ = 78.4, C₁₃ = 61.1, C₃₃ = 112, C₄₄ = 35.1, C₁₄ = 11.7.", "A polycrystal, by Hill's mean: bulk modulus 94.2 GPa, shear modulus 40.9 GPa, Young's modulus 107 GPa, Poisson's ratio 0.31."]}, "run_times": {"this_calculation": ["The learned potential PET-OMat, finite-difference Hessian to precondition DFT's relaxation, 5 runs (10 atoms): 9 to 11 s each on 4 vCPUs (AMD EPYC), summing to 50 s.", "VASP, vdW-DF2 relaxation in a fixed cell for the elastic constants, 5 runs (10 atoms, 196 k-points, spin-polarised): from 2.9 min (2 steps) to 5.5 min (3 steps) on 16 vCPUs, summing to 23 min.", "Together these used 6.3 vCPU-hours."]}}